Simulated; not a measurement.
{"formula": "TiNi2P2", "space_group": "P-3m1", "property": "relaxed structure and formation energy", "method": {"name": "r²SCAN", "program": "dft", "known_error": "On magnetic metals in our tests, it missed measured formation enthalpies by 0.08 eV per atom and volumes by 2% on average. Its competing phases and elements may have used any of our builds. Put on one zero, their energies agreed within 0.13 meV per atom in nine of ten, but about one magnetic run in fifty ended in another state."}, "notes": ["A learned potential took the relaxation's first steps, and DFT finished it. No distortion of lower symmetry was looked for, except any that an order of spins or orbitals brings, so the crystal may be unstable against one.", "The hull is built from a list of measured and predicted phases of these elements, in the same method. Most of those were relaxed by a learned potential and then loosely by DFT, which in a few left the potential's cell as it was.", "In our tests the cohesive energies of 22 transition metals missed by 0.4 eV per atom on average, and a compound carries its elements' errors in proportion.", "The states at the Fermi level are averaged over about 0.1 eV.", "The formation energy is relative to ω-Ti (lower in r²SCAN than its usual form), ferromagnetic fcc Ni and black P (measured enthalpies usually start from red P or else from white P, which lies higher).", "Our list of phases has no other structure of this formula, so none was compared."], "caution": "Some of these results are doubtful; see the notes after them.", "values": {"formation_energy_eV_per_atom": -0.866, "energy_above_hull_meV_per_atom": 15, "cohesive_energy_eV_per_atom": 5.02, "band_gap_eV": 0.0, "states_at_fermi_level_per_eV_per_atom": 0.55, "unenhanced_sommerfeld_coefficient_mJ_per_K2_per_mol_of_atoms": 1.31, "density_g_per_cm3": 5.7, "volume_Å3_per_atom": 13.24, "magnetic_order": "antiferromagnetic", "kind_of_order_is_decided_in_this_method": true, "net_moment_μB_per_formula_unit": 0.0, "dimensions_of_bonding": 3, "is_polar": false, "nearest_neighbours_Å": {"Ni–P": 2.19, "Ti–P": 2.56}, "neighbours": {"Ti": "6 P at 2.56 Å and 6 Ni at 2.96 Å [TiP₆ octahedron]", "Ni": "4 P (3 at 2.19 and 1 at 2.25 Å), 3 Ni at 2.65 Å and 3 Ti at 2.96 Å [NiP₄ tetrahedron]", "P": "4 Ni (3 at 2.19 and 1 at 2.25 Å) and 3 Ti at 2.56 Å"}, "shortest_distances_of_other_pairs_Å": {"Ti–Ti": 3.63}, "lowest_mixture_of_other_formulas": [{"formula": "Ti3Ni4P4", "space_group": "Pm", "share_of_atoms": 0.733, "formation_energy_eV_per_atom": -1.024, "structure_is_from": "OQMD"}, {"formula": "Ni5P4", "space_group": "P6_3mc", "share_of_atoms": 0.2, "formation_energy_eV_per_atom": -0.504, "structure_is_from": "the Materials Project"}, {"formula": "NiP2", "space_group": "Pnnm", "share_of_atoms": 0.067, "formation_energy_eV_per_atom": -0.436, "structure_is_by_analogy": true}], "energy_above_that_mixture_meV_per_atom": 15}, "structure": {"cell": {"a": 3.631, "c": 5.796}, "sites": [["Ti", "1a", 0, 0, 0], ["Ni", "2d", "1/3", "2/3", 0.3596], ["P", "2d", "1/3", "2/3", 0.747]], "relaxed_in": "r²SCAN", "before_relaxation": {"source": "a calculated one from the Alexandria database", "space_group": "P-3m1", "cell": {"a": 3.661, "c": 5.804}, "sites": [["Ti", "1a", 0, 0, 0], ["Ni", "2d", "1/3", "2/3", 0.3572], ["P", "2d", "1/3", "2/3", 0.7485]]}}, "notes_on_the_results": {"notes": ["Through its 6 P, Ti shares edges with 6 Ti and 6 Ni, and corners with 12 Ni. Through its 4 P, Ni shares edges with 3 Ti and 3 Ni, and corners with 6 Ti and 6 Ni (Ni–P–Ni 112°).", "The relaxed crystal is itself among the listed phases, one from Alexandria.", "DFT often gives a metal weak moments that the real one lacks, so this one's may not be real."]}, "run_times": {"relaxation_and_ground_state": ["The learned potential PET-OMat, first guess at the structure, which DFT may not use (5 atoms): 13 s on 4 vCPUs (AMD EPYC).", "r²SCAN single point, 11 runs: from 6 s (5 atoms, 576 k-points, light settings) to 26 s (5 atoms, 1,764 k-points, spin-polarised) on 4 vCPUs (AMD EPYC), summing to 2.5 min.", "r²SCAN single point, 4 runs (10 atoms, spin-polarised): from 7 s (288 k-points, light settings) to 12 s (882 k-points) on 16 vCPUs (AMD EPYC), summing to 37 s.", "r²SCAN relaxation, 3 runs (5 atoms, spin-polarised, 4 steps): from 8 s (700 k-points) to 13 s (1,728 k-points) on 16 vCPUs (AMD EPYC), summing to 31 s.", "r²SCAN single point with band energies (10 atoms, 882 k-points, bands at 182 k-points, spin-polarised): 20 s on 16 vCPUs (AMD EPYC).", "Together these used 34 vCPU-minutes."]}}